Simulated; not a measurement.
{"formula": "Ta2Mn4Al3C3", "space_group": "C2/c", "property": "orbital make-up of the electronic states", "method": {"name": "r²SCAN, with Löwdin's projections of the states", "program": "our DFT code", "known_error": "In our tests on 61 crystals, our DFT code and VASP agreed within 0.05 eV on a centre and 1 point on a share nine times in ten, but another choice of orbitals often changes a share by 10 to 60% of itself, and typically moves a centre by 0.1 eV, or by 0.3 for an early metal's d and 0.7 for a metal's p."}, "notes": ["Our DFT code projects the states on free atoms' orbitals, made orthogonal by Löwdin's method, and our own script averages over energy, so counts and shares are approximate.", "A shell's centre is the mean energy of the middle 80% of its filled states, over all its element's atoms, and its marks are the means around their 10% and 90% points. Its count includes its share of the bonds, so a formally empty shell has one too.", "Energies are from the Fermi level, and states are counted down to −12 eV, or −17 for Ta 5d, Al 3p and C 2p. A shell may have gaps between its marks, so its centre is a mean and needn't be a level. Weight in a distant band can pull a mark far out, and the centre too.", "Densities of states are of both spins, and are converged to about 5%, except beside narrow peaks and in dips. Those at the Fermi level are averaged over about 0.1 eV, so beside a steep edge they take in its tail.", "The rest of the states lies in shells that aren't named, such as most elements' outer s, or in no orbital, as between the atoms. Most metals' empty p shells aren't projected on, so their neighbours' counts and shares take in part of that weight.", "These states are calculated without spin–orbit coupling, which would split Ta 5d.", "The remaining notes are on the crystal's structure and ground state.", "r²SCAN can give a metal moments that are too large, or that the real one lacks, and can choose the wrong order."], "values": {"filled_shells": {"Ta 5d": {"electrons_per_atom": 3.9, "centre_eV": -3.41, "lower_mark_eV": null, "upper_mark_eV": -0.8}, "Mn 3d": {"electrons_per_atom": 5.7, "centre_eV": -2.72, "lower_mark_eV": -5.4, "upper_mark_eV": -0.7}, "Al 3p": {"electrons_per_atom": 2.4, "centre_eV": -4.05, "lower_mark_eV": -8.0, "upper_mark_eV": -1.5}, "C 2p": {"electrons_per_atom": 3.4, "centre_eV": -5.02, "lower_mark_eV": -6.9, "upper_mark_eV": -2.2}}, "states_at_the_fermi_level_per_eV_per_atom": 0.41, "mean_states_per_eV_per_atom_in_ranges_from_the_fermi_level": {"−1.5 to 0 eV": 0.59, "−0.3 to 0 eV": 0.39, "0 to 0.3 eV": 0.41, "0 to 1.5 eV": 0.44}, "shares_at_the_fermi_level_percent": {"Mn 3d": 58, "Ta 5d": 20, "Al 3p": 7, "C 2p": 6, "the rest": 9}, "states_at_the_fermi_level_per_eV_per_atom_of_its_element": {"Ta 5d": 0.5, "Mn 3d": 0.7, "Al 3p": 0.11, "C 2p": 0.1}}, "structure": {"cell": {"a": 8.905, "b": 5.135, "c": 12.844, "beta": 103.23}, "sites": [["Ta", "8f", 0.0475, 0.0878, 0.8914], ["Mn", "8f", 0.1104, 0.4134, 0.0798], ["Mn", "8f", 0.2229, 0.4115, 0.42], ["Al", "4e", 0, 0.4434, 0.25], ["Al", "8f", 0.2352, 0.1482, 0.2493], ["C", "4c", 0.25, 0.25, 0], ["C", "8f", 0.0822, 0.2466, 0.5003]], "relaxed_in": "r²SCAN", "starting_structure": "a calculated one from the Open Quantum Materials Database"}, "ground_state": {"method": "r²SCAN", "program": "our DFT code", "energy_above_hull_meV_per_atom": 84, "magnetic_order": "antiferromagnetic"}, "notes_on_the_results": {"notes": ["Part of Ta 5d lies far down, among the s bands, which pull its lower mark down to −8.5 eV, so that isn't given as a value.", "Within 1.5 eV of the Fermi level the density of states, per eV and atom and averaged over about 0.1 eV, is highest (0.90) at −1.20 eV. Within 1.5 eV of the Fermi level it is lowest (0.34) at −0.40 eV."]}, "run_times": {"this_property": ["Our DFT code, r²SCAN single point with density of states (48 atoms, 84 k-points, 624-point k-mesh for the density of states, spin-polarised): 8.3 min on 16 vCPUs (AMD EPYC)."]}}